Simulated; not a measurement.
{"formula": "IrPdPt2", "space_group": "P4/mmm", "property": "optical response and colour of a metal", "method": {"name": "r²SCAN", "program": "dft", "known_error": "In our tests on 21 metals, its reflectance near 633 nm missed the measured one by 4 percentage points in the median, but by 19 to 28 in copper, TiN and AuAl₂, and in an earlier test by 38 in VN."}, "notes": ["The spectrum is that of independent particles, without local fields or spin–orbit coupling. The free electrons' damping isn't calculated, but taken as 0.1 eV. The transitions between bands are smeared by 0.1 eV, and their lifetimes, which would smooth peaks and dips, are left out.", "A reflectance is a flat surface's at normal incidence, and the colour is that of its mirror reflection in daylight. They and ε are means over polarisations. The film is free-standing and has that mean ε, and the sunlight is AM1.5G. The sphere is far smaller than the wavelength, and a value for a range is a mean over photon energy.", "These are the figures of the magnetic order that is given, and can change much with that order. The plasma energy and colour can be far off if the moments are false.", "The lowest plasmon is taken as the first energy at which ε₁ rises through zero with an ε₂ under 2, or under 5 if that zero is sharp.", "The remaining notes are on the crystal's structure and ground state.", "The magnetic orders were compared without spin–orbit coupling, which is strong on Ir, and can change which is lowest."], "caution": "The crystal's structure or ground state is in some doubt; see the notes after the results.", "structure": {"cell": {"a": 2.767, "c": 7.799}, "sites": [["Ir", "1a", 0, 0, 0], ["Pd", "1b", 0, 0, 0.5], ["Pt", "2h", 0.5, 0.5, 0.2427]], "relaxed_in": "r²SCAN", "starting_structure": "a calculated one from the Alexandria database"}, "values": {"unscreened_plasma_energy_of_free_electrons_eV": 6.79, "least_unscreened_plasma_energy_over_polarisations_eV": 6.19, "polarisation_of_plasmon_and_onset": "across c", "lowest_plasmon_eV": null, "interband_onset_eV": null, "reflectance_percent": {"450 nm": 73, "550 nm": 77, "633 nm": 78, "650 nm": 78}, "permittivity_at_633_nm": {"ε1": -26, "ε2": 26}, "interband_ε2": {"0.5 eV": 195, "0.75 eV": 108, "1 eV": 73, "1.25 eV": 47, "1.5 eV": 35, "2 eV": 25, "3 eV": 12, "5 eV": 4.5}, "plasmonic_quality_−ε1/ε2_at_633_nm": 0.98, "colour_CIELAB": {"L*": 90, "a*": 0, "b*": 3, "C*": 3}, "sunlight_absorbed_by_an_opaque_piece_percent": 20, "daylight_through_a_10_nm_film_percent": 14, "width_of_hyperbolic_range_eV": 0.0, "absorption_of_a_small_sphere_in_water_um2_per_um3": {"400 to 700 nm": 9.5, "700 to 1350 nm": 1.8}, "mean_interband_ε2_from_800_to_2500_nm": 81}, "ground_state": {"method": "r²SCAN", "program": "dft", "energy_above_hull_meV_per_atom": 57, "magnetic_order": "ferromagnetic"}, "notes_on_the_results": {"notes": ["The free electrons' plasma energy is 6.79 eV (7.1 across c and 6.2 along c). The plasmon is given for light polarised across c, where the crystal conducts best. That polarisation's ε₁ first rises through zero at 6.92 eV, but with an ε₂ of 3.4 that is too damped to count as a plasmon. With such a loss a zero counts only if its width is under a fifth of its energy, and this one's width is 5.60 eV. That polarisation has no plasmon up to 24 eV.", "For light polarised across c, the ε₂ of the transitions between bands is already over 1 at 0.3 eV, the lowest energy that is looked at, so no onset is given.", "The absorption of a small sphere of it in water has no strong, clear peak between 0.5 and 5 eV, but rises to 116 μm² per μm³ by 5 eV. The sphere's plasmon needs ε₁ near −3.5 and a small ε₂.", "From 6.93 eV to 7.05 eV, ε₁ is negative for one polarisation and positive for another. But to count as hyperbolic it has to be larger in size than ε₂ in both, and no such range is 0.05 eV wide. Within that stretch it comes nearest at 7.01 eV, where ε is 0.08 + 3.5i across c and −0.08 + 3.0i along c.", "The remaining notes are on the crystal's structure and ground state.", "DFT often gives a metal weak moments that the real one lacks, so this one's may not be real.", "Spin–orbit coupling takes the ground state's largest spin moment from 0.41 to 0.13 μB."]}, "run_times": {"this_property": ["r²SCAN single point with independent-particle optics (4 atoms, 3,468 k-points, 1,734-point k-mesh for the optics, 78 bands, k·p interpolation between the k-points, spin-polarised): 2.7 min on 4 vCPUs (AMD EPYC)."]}}